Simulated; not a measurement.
{"series": "Ions by the loss of NEtMe from M(NEtMe), in the gas", "what_changes": "the central atom, M", "about": "These values are gathered from the members' own records, and the series may have further members that aren't given here. A pair of members is compared in the methods that have both. The methods disagree on it if two put it in opposite orders, each by more than any stated margin, and it's otherwise too close to tell if one is within that margin. Signs are counted likewise. A percentage is null where the mean size is within the margin. Agreement between methods doesn't show that they're right.", "quantities": [{"quantity": "the threshold at 0 K of dissociative attachment, with the electron on what is lost, in eV", "methods_and_checks": ["A threshold is the least energy that an electron has to bring for the parts at rest, with no barrier or resonance calculated, and a negative one means that the step gives out energy. Single points in PySCF, in a triple-zeta basis with diffuse functions (quadruple zeta for CCSD(T)), on ωB97X-D3(BJ) structures, with a shared spin–orbit shift and, unless the value is vertical, zero-point energy. A member may never have been made. Each ion has the lowest form that any start reached. Other isomers weren't searched for, and may lie lower. Thresholds of attachment aren't checked against measurements."], "members": [{"member": "e⁻ + Ti(NEtMe) → Ti + NEtMe⁻", "note": "The methods disagree on the spin of Ti: the quintet is lower in r²SCAN-D4, by up to 0.37 eV. The relaxed Ti is taken as the triplet in every method. The doublet of Ti(NEtMe) lies too close to its quartet to be sure of its spin.", "ωB97M-V": 2.09, "PBE0-D3(BJ)": 2.59, "r²SCAN-D4": 2.96, "B2GP-PLYP-D3(BJ)": 2.15, "CCSD(T)": 2.2}, {"member": "e⁻ + Zr(NEtMe) → Zr + NEtMe⁻", "note": "The methods disagree on the spin of Zr(NEtMe): the quartet is lower in PBE0-D3(BJ) and r²SCAN-D4, by up to 0.09 eV. The relaxed Zr(NEtMe) is taken as the doublet in every method. One determinant may give only part of the spin–orbit lowering of the free Zr, so thresholds that produce it may be too high.", "ωB97M-V": 2.82, "PBE0-D3(BJ)": 2.98, "r²SCAN-D4": 2.88, "B2GP-PLYP-D3(BJ)": 2.94, "CCSD(T)": 2.98}, {"member": "e⁻ + Hf(NEtMe) → Hf + NEtMe⁻", "note": "One determinant may give only part of the spin–orbit lowering of the free Hf, so thresholds that produce it may be too high.", "ωB97M-V": 3.26, "PBE0-D3(BJ)": 3.35, "r²SCAN-D4": 3.31, "B2GP-PLYP-D3(BJ)": 3.43, "CCSD(T)": 3.36}, {"member": "e⁻ + V(NEtMe) → V + NEtMe⁻", "note": "The methods disagree on the spin of V: the sextet is lower in PBE0-D3(BJ) and r²SCAN-D4, by up to 0.53 eV. The relaxed V is taken as the quartet in every method.", "ωB97M-V": 2.18, "PBE0-D3(BJ)": 2.78, "r²SCAN-D4": 2.97, "B2GP-PLYP-D3(BJ)": 2.2, "CCSD(T)": 2.35}, {"member": "e⁻ + Ta(NEtMe) → Ta + NEtMe⁻", "note": "In the reference determinant of B2GP-PLYP-D3(BJ), Ta(NEtMe) is a mixture of spins (⟨S²⟩ is 2.19, against 2.00 for a pure triplet), which makes B2GP-PLYP-D3(BJ) less sure. One determinant may give only part of the spin–orbit lowering of the free Ta, so thresholds that produce it may be too high.", "ωB97M-V": 2.8, "PBE0-D3(BJ)": 3.04, "r²SCAN-D4": 3.16, "B2GP-PLYP-D3(BJ)": 3.01, "CCSD(T)": 2.91}, {"member": "e⁻ + Cu(NEtMe) → Cu + NEtMe⁻", "ωB97M-V": 1.33, "PBE0-D3(BJ)": 1.24, "r²SCAN-D4": 1.44, "B2GP-PLYP-D3(BJ)": 1.39, "CCSD(T)": 1.54}, {"member": "e⁻ + Zn(NEtMe) → Zn + NEtMe⁻", "ωB97M-V": -0.22, "PBE0-D3(BJ)": -0.11, "r²SCAN-D4": -0.04, "B2GP-PLYP-D3(BJ)": -0.13, "CCSD(T)": -0.05}, {"member": "e⁻ + Sn(NEtMe) → Sn + NEtMe⁻", "note": "One determinant may give only part of the spin–orbit lowering of the free Sn, so thresholds that produce it may be too high.", "ωB97M-V": 1.86, "PBE0-D3(BJ)": 1.92, "r²SCAN-D4": 1.9, "B2GP-PLYP-D3(BJ)": 2.01, "CCSD(T)": 1.93}], "agreement": {"margin": 0.05, "all methods": {"on_each_member's_sign": {"agree": 7, "disagree": 0, "too_close_to_tell": 1}, "on_each_pair's_order": {"agree": 24, "disagree": 3, "too_close_to_tell": 1}}, "PBE0-D3(BJ) against ωB97M-V": {"on_each_member's_sign": {"agree": 8, "disagree": 0}, "on_each_pair's_order": {"agree": 27, "disagree": 0, "too_close_to_tell": 1}, "mean_difference": 0.209, "mean_absolute_difference_as_percent_of_the_mean_size": 11.2, "mean_absolute_difference_in_changes_between_members_as_percent_of_their_mean_size": 21.7}, "r²SCAN-D4 against ωB97M-V": {"on_each_member's_sign": {"agree": 7, "disagree": 0, "too_close_to_tell": 1}, "on_each_pair's_order": {"agree": 24, "disagree": 2, "too_close_to_tell": 2}, "mean_difference": 0.308, "mean_absolute_difference_as_percent_of_the_mean_size": 14.9, "mean_absolute_difference_in_changes_between_members_as_percent_of_their_mean_size": 30.2}, "B2GP-PLYP-D3(BJ) against ωB97M-V": {"on_each_member's_sign": {"agree": 8, "disagree": 0}, "on_each_pair's_order": {"agree": 26, "disagree": 0, "too_close_to_tell": 2}, "mean_difference": 0.11, "mean_absolute_difference_as_percent_of_the_mean_size": 5.3, "mean_absolute_difference_in_changes_between_members_as_percent_of_their_mean_size": 6.3}, "CCSD(T) against ωB97M-V": {"on_each_member's_sign": {"agree": 7, "disagree": 0, "too_close_to_tell": 1}, "on_each_pair's_order": {"agree": 27, "disagree": 0, "too_close_to_tell": 1}, "mean_difference": 0.138, "mean_absolute_difference_as_percent_of_the_mean_size": 6.6, "mean_absolute_difference_in_changes_between_members_as_percent_of_their_mean_size": 4.5}}}, {"quantity": "the threshold at 0 K of dissociative ionisation, in eV", "methods_and_checks": ["A threshold is the least energy that an electron has to bring for the parts at rest, with no barrier or resonance calculated, and a negative one means that the step gives out energy. Single points in PySCF, in a triple-zeta basis with diffuse functions (quadruple zeta for CCSD(T)), on ωB97X-D3(BJ) structures, with a shared spin–orbit shift and, unless the value is vertical, zero-point energy. A member may never have been made. Each ion has the lowest form that any start reached. Other isomers weren't searched for, and may lie lower. The check that follows covers only the members that are marked as within it. On 16 measured thresholds of dissociative ionisation (of halomethanes, three hydrides and three carbonyls), ωB97M-V is off by a mean of 0.25 eV (2.1%), which passes the limit of 3% that was set beforehand, as do its trends."], "members": [{"member": "e⁻ + Ti(NEtMe) → Ti⁺ + NEtMe + 2 e⁻", "note": "ωB97M-V is 0.66 eV from CCSD(T) for this value, so the main value is unsure. The doublet of Ti(NEtMe) lies too close to its quartet to be sure of its spin.", "ωB97M-V": 9.26, "PBE0-D3(BJ)": 9.49, "r²SCAN-D4": 9.57, "B2GP-PLYP-D3(BJ)": 9.54, "CCSD(T)": 9.91}, {"member": "e⁻ + Zr(NEtMe) → Zr⁺ + NEtMe + 2 e⁻", "note": "The methods disagree on the spin of Zr(NEtMe): the quartet is lower in PBE0-D3(BJ) and r²SCAN-D4, by up to 0.09 eV. The relaxed Zr(NEtMe) is taken as the doublet in every method. One determinant may give only part of the spin–orbit lowering of the free Zr⁺, so thresholds that produce it may be too high.", "ωB97M-V": 9.94, "PBE0-D3(BJ)": 9.8, "r²SCAN-D4": 9.74, "B2GP-PLYP-D3(BJ)": 10.03, "CCSD(T)": 10.23}, {"member": "e⁻ + Hf(NEtMe) → Hf⁺ + NEtMe + 2 e⁻", "note": "In ωB97M-V, Hf⁺ is a mixture of spins (⟨S²⟩ is 0.91, against 0.75 for a pure doublet), and no energy is corrected for that. One determinant may give only part of the spin–orbit lowering of the free Hf⁺, so thresholds that produce it may be too high.", "ωB97M-V": 10.28, "PBE0-D3(BJ)": 10.42, "r²SCAN-D4": 10.36, "B2GP-PLYP-D3(BJ)": 10.5, "CCSD(T)": 10.42}, {"member": "e⁻ + V(NEtMe) → V⁺ + NEtMe + 2 e⁻", "note": "ωB97M-V is 0.47 eV from CCSD(T) for this value, so the main value is unsure.", "ωB97M-V": 9.37, "PBE0-D3(BJ)": 9.64, "r²SCAN-D4": 9.85, "B2GP-PLYP-D3(BJ)": 9.45, "CCSD(T)": 9.84}, {"member": "e⁻ + Ta(NEtMe) → Ta⁺ + NEtMe + 2 e⁻", "note": "In the reference determinant of B2GP-PLYP-D3(BJ), Ta(NEtMe) is a mixture of spins (⟨S²⟩ is 2.19, against 2.00 for a pure triplet), which makes B2GP-PLYP-D3(BJ) less sure. One determinant may give only part of the spin–orbit lowering of the free Ta⁺, so thresholds that produce it may be too high.", "ωB97M-V": 11.08, "PBE0-D3(BJ)": 10.93, "r²SCAN-D4": 10.92, "B2GP-PLYP-D3(BJ)": 11.2, "CCSD(T)": 11.17}, {"member": "e⁻ + Cu(NEtMe) → Cu⁺ + NEtMe + 2 e⁻", "ωB97M-V": 9.6, "PBE0-D3(BJ)": 9.73, "r²SCAN-D4": 10.21, "B2GP-PLYP-D3(BJ)": 9.79, "CCSD(T)": 9.9}, {"member": "e⁻ + Zn(NEtMe) → Zn⁺ + NEtMe + 2 e⁻", "ωB97M-V": 9.77, "PBE0-D3(BJ)": 9.68, "r²SCAN-D4": 9.88, "B2GP-PLYP-D3(BJ)": 9.73, "CCSD(T)": 9.96}, {"member": "e⁻ + Sn(NEtMe) → Sn⁺ + NEtMe + 2 e⁻", "ωB97M-V": 9.47, "PBE0-D3(BJ)": 9.57, "r²SCAN-D4": 9.65, "B2GP-PLYP-D3(BJ)": 9.64, "CCSD(T)": 9.69}], "agreement": {"margin": 0.05, "all methods": {"on_each_member's_sign": {"agree": 8, "disagree": 0}, "on_each_pair's_order": {"agree": 18, "disagree": 7, "too_close_to_tell": 3}}, "PBE0-D3(BJ) against ωB97M-V": {"on_each_member's_sign": {"agree": 8, "disagree": 0}, "on_each_pair's_order": {"agree": 25, "disagree": 1, "too_close_to_tell": 2}, "mean_difference": 0.0613, "mean_absolute_difference_as_percent_of_the_mean_size": 1.6, "mean_absolute_difference_in_changes_between_members_as_percent_of_their_mean_size": 29.2}, "r²SCAN-D4 against ωB97M-V": {"on_each_member's_sign": {"agree": 8, "disagree": 0}, "on_each_pair's_order": {"agree": 22, "disagree": 5, "too_close_to_tell": 1}, "mean_difference": 0.176, "mean_absolute_difference_as_percent_of_the_mean_size": 2.7, "mean_absolute_difference_in_changes_between_members_as_percent_of_their_mean_size": 51.0}, "B2GP-PLYP-D3(BJ) against ωB97M-V": {"on_each_member's_sign": {"agree": 8, "disagree": 0}, "on_each_pair's_order": {"agree": 26, "disagree": 2}, "mean_difference": 0.139, "mean_absolute_difference_as_percent_of_the_mean_size": 1.5, "mean_absolute_difference_in_changes_between_members_as_percent_of_their_mean_size": 17.4}, "CCSD(T) against ωB97M-V": {"on_each_member's_sign": {"agree": 8, "disagree": 0}, "on_each_pair's_order": {"agree": 23, "disagree": 3, "too_close_to_tell": 2}, "mean_difference": 0.294, "mean_absolute_difference_as_percent_of_the_mean_size": 3.0, "mean_absolute_difference_in_changes_between_members_as_percent_of_their_mean_size": 31.6}}}, {"quantity": "the threshold at 0 K of dissociative attachment, with the electron on what remains, in eV", "methods_and_checks": ["A threshold is the least energy that an electron has to bring for the parts at rest, with no barrier or resonance calculated, and a negative one means that the step gives out energy. Single points in PySCF, in a triple-zeta basis with diffuse functions (quadruple zeta for CCSD(T)), on ωB97X-D3(BJ) structures, with a shared spin–orbit shift and, unless the value is vertical, zero-point energy. A member may never have been made. Each ion has the lowest form that any start reached. Other isomers weren't searched for, and may lie lower. Thresholds of attachment aren't checked against measurements."], "members": [{"member": "e⁻ + Ti(NEtMe) → Ti⁻ + NEtMe", "note": "The doublet of Ti(NEtMe) lies too close to its quartet to be sure of its spin.", "ωB97M-V": 2.6, "PBE0-D3(BJ)": 2.69, "r²SCAN-D4": 2.63, "B2GP-PLYP-D3(BJ)": 2.84, "CCSD(T)": 2.93}, {"member": "e⁻ + Zr(NEtMe) → Zr⁻ + NEtMe", "note": "The methods disagree on the spin of Zr(NEtMe): the quartet is lower in PBE0-D3(BJ) and r²SCAN-D4, by up to 0.09 eV. The relaxed Zr(NEtMe) is taken as the doublet in every method. One determinant may give only part of the spin–orbit lowering of the free Zr⁻, so thresholds that produce it may be too high.", "ωB97M-V": 3.09, "PBE0-D3(BJ)": 2.87, "r²SCAN-D4": 2.71, "B2GP-PLYP-D3(BJ)": 3.31, "CCSD(T)": 3.3}, {"member": "e⁻ + V(NEtMe) → V⁻ + NEtMe", "ωB97M-V": 2.29, "PBE0-D3(BJ)": 2.48, "r²SCAN-D4": 2.56, "B2GP-PLYP-D3(BJ)": 2.45, "CCSD(T)": 2.61}, {"member": "e⁻ + Ta(NEtMe) → Ta⁻ + NEtMe", "note": "In the reference determinant of B2GP-PLYP-D3(BJ), Ta(NEtMe) is a mixture of spins (⟨S²⟩ is 2.19, against 2.00 for a pure triplet), which makes B2GP-PLYP-D3(BJ) less sure. One determinant may give only part of the spin–orbit lowering of the free Ta⁻, so thresholds that produce it may be too high.", "ωB97M-V": 3.59, "PBE0-D3(BJ)": 3.39, "r²SCAN-D4": 3.44, "B2GP-PLYP-D3(BJ)": 3.79, "CCSD(T)": 3.56}, {"member": "e⁻ + Cu(NEtMe) → Cu⁻ + NEtMe", "ωB97M-V": 0.81, "PBE0-D3(BJ)": 0.65, "r²SCAN-D4": 0.7, "B2GP-PLYP-D3(BJ)": 0.89, "CCSD(T)": 0.93}, {"member": "e⁻ + Sn(NEtMe) → Sn⁻ + NEtMe", "ωB97M-V": 1.32, "PBE0-D3(BJ)": 1.17, "r²SCAN-D4": 1.04, "B2GP-PLYP-D3(BJ)": 1.46, "CCSD(T)": 1.32}], "agreement": {"margin": 0.05, "all methods": {"on_each_member's_sign": {"agree": 6, "disagree": 0}, "on_each_pair's_order": {"agree": 15, "disagree": 0}}, "PBE0-D3(BJ) against ωB97M-V": {"on_each_member's_sign": {"agree": 6, "disagree": 0}, "on_each_pair's_order": {"agree": 15, "disagree": 0}, "mean_difference": -0.075, "mean_absolute_difference_as_percent_of_the_mean_size": 7.4, "mean_absolute_difference_in_changes_between_members_as_percent_of_their_mean_size": 15.0}, "r²SCAN-D4 against ωB97M-V": {"on_each_member's_sign": {"agree": 6, "disagree": 0}, "on_each_pair's_order": {"agree": 15, "disagree": 0}, "mean_difference": -0.103, "mean_absolute_difference_as_percent_of_the_mean_size": 8.9, "mean_absolute_difference_in_changes_between_members_as_percent_of_their_mean_size": 21.6}, "B2GP-PLYP-D3(BJ) against ωB97M-V": {"on_each_member's_sign": {"agree": 6, "disagree": 0}, "on_each_pair's_order": {"agree": 15, "disagree": 0}, "mean_difference": 0.173, "mean_absolute_difference_as_percent_of_the_mean_size": 7.6, "mean_absolute_difference_in_changes_between_members_as_percent_of_their_mean_size": 5.5}, "CCSD(T) against ωB97M-V": {"on_each_member's_sign": {"agree": 6, "disagree": 0}, "on_each_pair's_order": {"agree": 15, "disagree": 0}, "mean_difference": 0.158, "mean_absolute_difference_as_percent_of_the_mean_size": 7.4, "mean_absolute_difference_in_changes_between_members_as_percent_of_their_mean_size": 14.6}}}]}